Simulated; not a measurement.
{"formula": "Sr2Ag4Zn", "space_group": "P2_1/m", "property": "electric field gradients and quadrupole couplings", "method": {"name": "r²SCAN", "program": "dft", "known_error": "In our tests on 74 crystals, 83 quadrupole couplings of various elements lay typically 10% from the measured ones, and within 25% four times in five, though small ones can be far off."}, "notes": ["The gradients are for atoms at rest. Vzz is the tensor's principal value of largest size. A coupling is the size of eQVzz/h, for the isotope's tabulated quadrupole moment Q (Stone, IAEA, INDC(NDS)-0833, 2021). A site's number counts its element's sites in the structure's order."], "caution": "Some of these results are doubtful; see the notes after them.", "structure": {"cell": {"a": 6.11, "b": 6.393, "c": 9.012, "beta": 103.94}, "sites": [["Sr", "2e", 0.1272, 0.25, 0.401], ["Sr", "2e", 0.7306, 0.25, 0.9717], ["Ag", "2e", 0.274, 0.25, 0.0751], ["Ag", "2e", 0.7075, 0.25, 0.5944], ["Ag", "4f", 0.4039, 0.5317, 0.6957], ["Zn", "2e", 0.1302, 0.25, 0.7746]], "relaxed_in": "r²SCAN", "starting_structure": "a calculated one from the Alexandria database"}, "values": {"sites": {"Sr1": {"Vzz_1e21_V_per_m2": -1.54, "asymmetry": 0.74, "isotope": "87Sr", "quadrupole_coupling_size_MHz": 11.4, "highest_NQR_line_MHz": 1.81}, "Sr2": {"Vzz_1e21_V_per_m2": 1.3, "asymmetry": 0.11, "isotope": "87Sr", "quadrupole_coupling_size_MHz": 9.6, "highest_NQR_line_MHz": 1.6}, "Ag1": {"Vzz_1e21_V_per_m2": -11.3, "asymmetry": 0.49}, "Ag2": {"Vzz_1e21_V_per_m2": 3.9, "asymmetry": 0.89}, "Ag3": {"Vzz_1e21_V_per_m2": -4.72, "asymmetry": 0.39}, "Zn": {"Vzz_1e21_V_per_m2": -1.82, "asymmetry": 0.44, "Vzz_axis": "at 29° to its shortest bond (to Ag)", "isotope": "67Zn", "quadrupole_coupling_size_MHz": 5.38, "highest_NQR_line_MHz": 1.56}}}, "ground_state": {"method": "r²SCAN", "program": "dft", "energy_above_hull_meV_per_atom": 43, "magnetic_order": "none"}, "notes_on_the_results": {"notes": ["At Sr1, Sr2, Ag1, Ag2 and Ag3, a coarser mesh of k-points may change the gradient by up to a quarter, or by 0.04 × 10²¹ V/m² where it is small.", "Where the asymmetry is near 1, Vzz's sign and axis say little."]}, "run_times": {"this_property": ["r²SCAN single point with electric field gradients, 2 runs (14 atoms): 20 s (270 k-points) and 32 s (540 k-points) on 16 vCPUs (AMD EPYC)."]}}